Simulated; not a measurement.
{"formula": "CsNaPtSb2", "space_group": "Cmcm", "property": "band gap", "method": {"name": "HSE06, without phonons or spin–orbit coupling, but for the values that name the coupling", "program": "dft", "known_error": "In our tests on nine compounds of Pd, Pt or Ir without moments, none an oxide, fluoride or chloride, HSE06 missed the measured gap by 0.3 eV on average, either way."}, "notes": ["HSE06's band edges were sought on its k-mesh, at points where the ground state's bands lie at or near their edges, and where its own levels pointed to a narrower gap. So a place that symmetry doesn't fix is usually taken from those bands, and is only rough.", "The change that spin–orbit coupling makes to the gap is from HSE06 made self-consistent with it.", "Coordinates of k are in the reciprocal axes of the conventional cell."], "values": {"band_gap_eV": 1.0, "gap_type": "indirect", "valence_top_at": "zone-boundary point k = (0, 1, 0)", "conduction_bottom_at": "near k = (0.55, 0, 0.28)", "least_direct_gap_eV": 1.17, "least_direct_gap_at": "near k = (0.5, 0, 0)", "band_gap_with_spin_orbit_eV": 0.99, "least_direct_gap_with_spin_orbit_eV": 1.13}, "structure": {"cell": {"a": 7.33, "b": 13.409, "c": 6.36}, "sites": [["Cs", "4c", 0, 0.3965, 0.25], ["Na", "4c", 0, 0.813, 0.25], ["Pt", "4a", 0, 0, 0], ["Sb", "8g", 0.1908, 0.1212, 0.25]], "relaxed_in": "r²SCAN+rVV10", "starting_structure": "a calculated one, made by putting other elements into a structure from the Materials Project or the Crystallography Open Database and relaxing it with the learned potential PET-OMat"}, "ground_state": {"method": "r²SCAN+rVV10", "program": "dft", "energy_above_hull_meV_per_atom": 36, "band_gap_eV": 0.48, "band_gap_with_spin_orbit_eV": 0.49, "magnetic_order": "none"}, "run_times": {"this_property": ["HSE06 single point with band energies, 2 runs (10 atoms): 24 s (3×3×3 k-mesh, bands at 3 k-points) and 33 s (48 k-points, bands at 7 k-points) on 16 vCPUs (Intel Xeon).", "HSE06+SOC single point with band energies (10 atoms, 3×3×3 k-mesh, bands at 3 k-points): 2.0 min on 32 vCPUs (Intel Xeon).", "Together these used 79 vCPU-minutes."]}}